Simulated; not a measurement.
{"property": "hyperfine couplings of a paramagnetic defect, as ESR and ENDOR would see them", "host": "4H-SiC", "formula": "SiC", "defect": "B on a site of Si next to Cl on a site of C", "symbol": "B_Si–Cl_C", "charge": 1, "spin_S": "1/2", "lies_on": "the hexagonal site of C and the quasi-cubic site of Si", "method": "Every coupling is calculated by DFT, and not measured, in the plane-wave PAW program VASP 6.6.1 (a patched build), with the tensors as in Szász, Hornos, Marsman and Gali (Phys. Rev. B 88, 075202). Each is under its method's name: the screened hybrid HSE06; DD-PBE0, an unscreened hybrid with a share of 1/ε∞ = 0.151 of exact exchange (with ε∞ from r²SCAN in our DFT code); the meta-GGA r²SCAN; or the GGA PBEsol. With less exact exchange a trapped carrier tends to spread further. The cell has 160 sites, on r²SCAN's lattice from our DFT code, with the Γ point alone, a cutoff of 400 eV and the PAW files B, C, Cl_GW and Si_GW. The starting structure and the spin came from an earlier search over sites, shapes and spins, in r²SCAN and HSE06 in our DFT code. HSE06 relaxed it at that spin, aiming at forces under 0.05 eV/Å. Each method was then made self-consistent at that one structure and spin, from HSE06's orbitals. To show the one k-point's error, which is probably smaller in the hybrids, PBEsol was also run on a 2×2×2 Monkhorst–Pack mesh. The contact term includes VASP's perturbative term for the core's polarisation at B and C, which VASP finds with a GGA's potential in every method. It leaves out the frozen core's polarisation at Cl and Si. The calculation is scalar-relativistic, with no spin–orbit coupling, and so has no g shift and no orbital term. It has no vibrations either. Nuclear spins, moments and abundances are from EasySpin's table, after Stone (IAEA INDC(NDS)-0658 and 0650).", "lab_check": "For nuclei other than transition-metal guests' own, the method passed its check against 73 measured couplings of 45 centres: HSE06's median error in a coupling's size was 7%, with 65 within 30%. DD-PBE0's was 7%, r²SCAN's 10% and PBEsol's 19%. HSE06's median error in 16 measured quadrupole couplings' sizes was 8%, and 58 of 71 centres had the point group of their source's model. Signs weren't checked, and many of the measured values were read from abstracts or from others' tables. Another 8 measured centres have no finished calculation.", "known_error": "In tests in HSE06 on a few centres, the largest coupling of the atom with the most spin changed by up to 7% in a cell twice as large (5 centres, in SiC, AlN, Si₃N₄ and HfO₂), by up to 3% with a higher cutoff and finer grids (9 centres), and by under 1% when relaxed further (10). In the first two of those tests, weaker couplings changed by up to 11% and 6%. All of those were at the Γ point. For five more centres in smaller cells of InGaZnO₄, In₂O₃ and ZnO, three of them at a mean-value point, the higher cutoff and finer grids changed none by over 4%. In narrower gaps the spin reaches further, and the errors are larger: for Se⁺ in Si, in PBEsol, 512 sites on a mesh changed the nearest Si's coupling by about 20%, and a weaker one by over a factor of two. Each PAW file was tested on a few small radicals or free ions, against all-electron X2C in PySCF in the same functional, with the coupling's operator by our own code. Each isotope below has VASP's error in a for the worst test with s-like spin, and for the worst with pure p or d spin, whose a comes from polarisation alone, where there was such a test. Those errors are percentages of the all-electron HSE06 value, and a positive one lies on the side away from zero. With p or d spin, much of r²SCAN's and PBEsol's difference from HSE06 in a is this error in the core's treatment, so b and the atoms' spins compare the functionals more fairly. The field gradients weren't tested in that way. Quadrupole couplings of B, Zn, Ga, Ge and In may be somewhat off. Searching 61 defects again, with three times the random moves, found a lower state at 7 of their 183 stable charges (4%).", "definitions": "Couplings are for H = S·A·I, with the state's whole spin S, and include the sign of the isotope's magnetic moment. The isotropic part a is the contact term. The axial part b is half of the dipolar principal value of largest size, so an axial tensor has a + 2b along its axis and a − b across it. At g = 2, 28.0 MHz splits a line by 1 mT. Vzz is the electric field gradient's principal value of largest size, and η is |Vxx − Vyy|/|Vzz|. In the methods other than HSE06, b and Vzz are from the principal values whose axes lie nearest to HSE06's. An atom's spin is the net spin, in electrons, of all the space that is nearer to it than to any other atom, so a vacancy's is shared among its neighbours. The parts by angular momentum are those within its PAW sphere, which misses much of a diffuse orbital and can take in some of a neighbour's. Places are in Å from the defect's middle. They and the axes are in the Cartesian frame of the primitive cell below. A small v is a vacancy.", "structure_in_HSE06": {"in_words": "One Cl lies on a 4-fold site of C, with 3 Si at 2.20 to 2.48 Å and 1 B at 2.36 Å. One B lies 0.49 Å from a 4-fold site of Si, with 3 C at 1.64 to 1.65 Å. Those two atoms are 2.36 Å apart.", "atoms_as_element_x_y_z_spin": ["Cl 0.00 -1.11 -0.40 0.02", "B 0.00 1.11 0.40 0.02", "C -1.41 1.52 -0.33 0.00", "C 1.42 1.52 -0.33 0.00", "C 0.00 0.71 1.99 0.00", "Si -1.79 -2.17 0.32 0.01", "Si 0.00 -1.13 -2.60 0.00", "Si 2.02 -2.30 0.43 0.32"]}, "spin_on_all_atoms_by_element": {"HSE06": {"B": 0.02, "C": 0.27, "Cl": 0.02, "Si": 0.69}, "DD-PBE0": {"B": 0.03, "C": 0.27, "Cl": 0.02, "Si": 0.69}, "r²SCAN": {"B": 0.02, "C": 0.27, "Cl": 0.02, "Si": 0.69}, "PBEsol": {"B": 0.04, "C": 0.28, "Cl": 0.02, "Si": 0.66}, "PBEsol on the mesh": {"B": 0.03, "C": 0.31, "Cl": 0.02, "Si": 0.65}}, "isotopes": {"³⁵Cl": {"I": "3/2", "γ/2π_MHz/T": 4.177, "Q_barn": -0.0817, "natural_abundance_percent": 75.78, "tests_on_radicals": {"with s-like spin": {"all_electron_a_in_HSE06_MHz": 75.1, "VASP's_error_percent": {"HSE06": 2, "r²SCAN": -10, "PBEsol": 9}}, "with pure p spin": {"all_electron_a_in_HSE06_MHz": -17.0, "VASP's_error_percent": {"HSE06": -28, "r²SCAN": 82, "PBEsol": -97}}, "VASP's_error_in_b_in_HSE06_percent": 0}}, "¹¹B": {"I": "3/2", "γ/2π_MHz/T": 13.663, "Q_barn": 0.04059, "natural_abundance_percent": 80.1, "tests_on_radicals": {"with s-like spin": {"all_electron_a_in_HSE06_MHz": 375, "VASP's_error_percent": {"HSE06": 1, "r²SCAN": 2, "PBEsol": 4}}, "with pure p spin": {"all_electron_a_in_HSE06_MHz": -22.0, "VASP's_error_percent": {"HSE06": 99, "r²SCAN": -81, "PBEsol": 5}}, "VASP's_error_in_b_in_HSE06_percent": 2}}, "²⁹Si": {"I": "1/2", "γ/2π_MHz/T": -8.465, "natural_abundance_percent": 4.6832, "tests_on_radicals": {"with s-like spin": {"all_electron_a_in_HSE06_MHz": -416, "VASP's_error_percent": {"HSE06": 1, "r²SCAN": -5, "PBEsol": 2}}, "with pure p spin": {"all_electron_a_in_HSE06_MHz": -145, "VASP's_error_percent": {"HSE06": 3, "r²SCAN": -15, "PBEsol": 8}}, "VASP's_error_in_b_in_HSE06_percent": -1}}, "¹³C": {"I": "1/2", "γ/2π_MHz/T": 10.708, "natural_abundance_percent": 1.07, "tests_on_radicals": {"with s-like spin": {"all_electron_a_in_HSE06_MHz": 288, "VASP's_error_percent": {"HSE06": 1, "r²SCAN": 9, "PBEsol": 5}}, "with pure p spin": {"all_electron_a_in_HSE06_MHz": 83.2, "VASP's_error_percent": {"HSE06": 5, "r²SCAN": 40, "PBEsol": 19}}, "VASP's_error_in_b_in_HSE06_percent": 3}}}, "about_the_shells": "No symmetry was imposed on the runs. The approximate point group has those of the crystal's operations that keep the nearby atoms within 0.07 Å (0.2 Å in a flexible network, if its bonds match), and the main spins and their couplings within 15%, in HSE06 or on a mesh if one was run. Spins and tensors are averaged over it, since the supercell and its k-point often have less symmetry than the defect. Where they split like nuclei by more than that, the group found is too low. A shell is the nuclei of one element that lie about as far from the defect's middle and whose principal values match within about 5% of the largest, by symmetry or by chance. Its values are their mean, and its place, neighbours and axis are those of one of them. Only the defect's own atoms, those with the most spin and the most strongly coupled are given, and none that lies nearly as close to the defect's image in the next cell. The values are for one frozen structure, whose spin can be gathered on fewer atoms than ESR finds. A real centre that hops or tunnels between like distortions shows their average, and one on another of the host's sites may differ.", "approximate_point_group": "C1", "shells": [{"nucleus": "³⁵Cl", "count": 1, "role": "the defect's own", "place_Å": "0.00 -1.11 -0.40", "from_the_nearest_atom_with_the_most_spin_Å": 2.48, "neighbours": "3 Si at 2.20 to 2.48 Å and 1 B at 2.36 Å", "spin_on_each_atom": {"HSE06": 0.02, "DD-PBE0": 0.02, "r²SCAN": 0.019, "PBEsol": 0.02, "PBEsol on the mesh": 0.019}, "spin_in_its_sphere_in_HSE06": {"s": 0.006, "p": 0.005, "d": 0.002}, "isotropic_a_MHz": {"HSE06": 59.4, "DD-PBE0": 62.4, "r²SCAN": 57.0, "PBEsol": 69.8, "PBEsol on the mesh": 62.2}, "axial_b_MHz": {"HSE06": 1.71, "DD-PBE0": 1.68, "r²SCAN": 1.59, "PBEsol": 1.61, "PBEsol on the mesh": 1.74}, "principal_values_in_HSE06_MHz": [62.9, 57.9, 57.5], "axis_of_b_in_HSE06": "0.54 -0.31 0.78", "quadrupole_coupling_eQVzz/h_MHz": {"HSE06": 18.9, "DD-PBE0": 18.7, "r²SCAN": 18.6, "PBEsol": 17.9, "PBEsol on the mesh": 16.8}, "η_in_HSE06": 0.93}, {"nucleus": "¹¹B", "count": 1, "role": "the defect's own", "place_Å": "0.00 1.11 0.40", "from_the_nearest_atom_with_the_most_spin_Å": 3.96, "neighbours": "3 C at 1.64 to 1.65 Å", "spin_on_each_atom": {"HSE06": 0.022, "DD-PBE0": 0.026, "r²SCAN": 0.023, "PBEsol": 0.037, "PBEsol on the mesh": 0.027}, "spin_in_its_sphere_in_HSE06": {"s": 0.001, "p": 0.01}, "isotropic_a_MHz": {"HSE06": 2.48, "DD-PBE0": 3.08, "r²SCAN": 4.57, "PBEsol": 3.94, "PBEsol on the mesh": 4.15}, "core's_part_of_a_in_HSE06_MHz": -1.82, "axial_b_MHz": {"HSE06": 1.43, "DD-PBE0": 1.77, "r²SCAN": 1.53, "PBEsol": 2.47, "PBEsol on the mesh": 1.82}, "principal_values_in_HSE06_MHz": [5.35, 1.15, 0.94], "axis_of_b_in_HSE06": "0.01 0.93 0.36", "quadrupole_coupling_eQVzz/h_MHz": {"HSE06": 4.19, "DD-PBE0": 4.09, "r²SCAN": 4.15, "PBEsol": 3.77, "PBEsol on the mesh": 3.82}, "η_in_HSE06": 0.03}, {"nucleus": "²⁹Si", "count": 1, "role": "the one with the most spin in HSE06", "place_Å": "2.02 -2.30 0.43", "neighbours": "3 C at 1.83 Å, 1 Cl at 2.48 Å and 3 Si at 2.64 Å", "spin_on_each_atom": {"HSE06": 0.32, "DD-PBE0": 0.304, "r²SCAN": 0.32, "PBEsol": 0.257, "PBEsol on the mesh": 0.257}, "spin_in_its_sphere_in_HSE06": {"s": 0.014, "p": 0.137, "d": 0.014}, "isotropic_a_MHz": {"HSE06": -102, "DD-PBE0": -91.6, "r²SCAN": -122, "PBEsol": -73.8, "PBEsol on the mesh": -85.2}, "axial_b_MHz": {"HSE06": -46.5, "DD-PBE0": -44.6, "r²SCAN": -45.3, "PBEsol": -38.6, "PBEsol on the mesh": -38.1}, "principal_values_in_HSE06_MHz": [-195, -56.0, -55.9], "axis_of_b_in_HSE06": "0.81 -0.46 0.35"}, {"nucleus": "¹³C", "count": 1, "place_Å": "1.53 -2.00 2.17", "from_the_nearest_atom_with_the_most_spin_Å": 1.83, "neighbours": "4 Si at 1.83 to 1.91 Å", "spin_on_each_atom": {"HSE06": 0.029, "DD-PBE0": 0.028, "r²SCAN": 0.027, "PBEsol": 0.028, "PBEsol on the mesh": 0.029}, "spin_in_its_sphere_in_HSE06": {"s": 0.004, "p": 0.002}, "isotropic_a_MHz": {"r²SCAN": 32.9, "PBEsol": 29.5, "PBEsol on the mesh": 21.5}, "core's_part_of_a_in_HSE06_MHz": 0.43, "axial_b_MHz": {"HSE06": 1.6, "DD-PBE0": 1.49, "r²SCAN": 1.61, "PBEsol": 1.27, "PBEsol on the mesh": 1.53}, "principal_values_in_HSE06_MHz": [32.8, 28.1, 27.9], "axis_of_b_in_HSE06": "0.87 -0.45 -0.18"}, {"nucleus": "¹³C", "count": 1, "place_Å": "3.09 -2.90 4.65", "from_the_nearest_atom_with_the_most_spin_Å": 4.4, "neighbours": "4 Si at 1.88 to 1.90 Å", "spin_on_each_atom": {"HSE06": 0.016, "DD-PBE0": 0.015, "r²SCAN": 0.016, "PBEsol": 0.015, "PBEsol on the mesh": 0.017}, "spin_in_its_sphere_in_HSE06": {"s": 0.003, "p": 0.008}, "isotropic_a_MHz": {"HSE06": 24.1, "DD-PBE0": 23.7, "r²SCAN": 24.2, "PBEsol": 22.4, "PBEsol on the mesh": 21.8}, "core's_part_of_a_in_HSE06_MHz": -1.01, "axial_b_MHz": {"HSE06": 1.5, "DD-PBE0": 1.47, "r²SCAN": 1.49, "PBEsol": 1.35, "PBEsol on the mesh": 1.58}, "principal_values_in_HSE06_MHz": [27.2, 22.7, 22.6], "axis_of_b_in_HSE06": "0.06 -0.02 1.00"}, {"nucleus": "²⁹Si", "count": 1, "place_Å": "3.11 -4.70 0.24", "from_the_nearest_atom_with_the_most_spin_Å": 2.64, "neighbours": "4 C at 1.89 to 1.90 Å and 1 Si at 2.64 Å", "spin_on_each_atom": {"HSE06": 0.053, "DD-PBE0": 0.052, "r²SCAN": 0.051, "PBEsol": 0.046, "PBEsol on the mesh": 0.045}, "spin_in_its_sphere_in_HSE06": {"s": 0.003, "p": 0.002, "d": 0.013}, "isotropic_a_MHz": {"HSE06": -23.5, "DD-PBE0": -23.3, "r²SCAN": -20.5, "PBEsol": -23.3, "PBEsol on the mesh": -22.3}, "axial_b_MHz": {"HSE06": -1.28, "DD-PBE0": -1.31, "r²SCAN": -1.18, "PBEsol": -1.33, "PBEsol on the mesh": -1.19}, "principal_values_in_HSE06_MHz": [-26.0, -22.3, -22.0], "axis_of_b_in_HSE06": "0.33 0.81 0.49"}, {"nucleus": "²⁹Si", "count": 1, "caution": "Some of these results are doubtful; see the notes after them.", "place_Å": "0.00 -4.70 0.23", "from_the_nearest_atom_with_the_most_spin_Å": 3.14, "neighbours": "4 C at 1.87 to 1.90 Å", "spin_on_each_atom": {"HSE06": 0.013, "DD-PBE0": 0.014, "r²SCAN": 0.013, "PBEsol": 0.015, "PBEsol on the mesh": 0.014}, "spin_in_its_sphere_in_HSE06": {"s": 0.003, "p": 0.003, "d": 0.002}, "isotropic_a_MHz": {"HSE06": -23.6, "DD-PBE0": -24.9, "r²SCAN": -24.6, "PBEsol": -28.6, "PBEsol on the mesh": -16.0}, "axial_b_MHz": {"HSE06": -1.2, "DD-PBE0": -1.21, "r²SCAN": -1.32, "PBEsol": -1.18, "PBEsol on the mesh": -1.36}, "principal_values_in_HSE06_MHz": [-26.0, -22.5, -22.3], "axis_of_b_in_HSE06": "-0.23 -0.34 0.91", "notes_on_the_results": {"caution": ["Between the one k-point and the mesh, PBEsol differs by over a third in this shell's largest hyperfine coupling, so every method is rough there."]}}, {"nucleus": "²⁹Si", "count": 1, "place_Å": "3.10 -2.91 2.76", "from_the_nearest_atom_with_the_most_spin_Å": 2.64, "neighbours": "4 C at 1.89 to 1.91 Å and 1 Si at 2.64 Å", "spin_on_each_atom": {"HSE06": 0.056, "DD-PBE0": 0.054, "r²SCAN": 0.054, "PBEsol": 0.048, "PBEsol on the mesh": 0.049}, "spin_in_its_sphere_in_HSE06": {"p": 0.001, "d": 0.015}, "isotropic_a_MHz": {"HSE06": -2.08, "DD-PBE0": -1.84, "r²SCAN": 0.85, "PBEsol": -2.83, "PBEsol on the mesh": -4.58}, "axial_b_MHz": {"HSE06": -1.46, "DD-PBE0": -1.5, "r²SCAN": -1.35, "PBEsol": -1.55, "PBEsol on the mesh": -1.43}, "principal_values_in_HSE06_MHz": [-5.0, -0.77, -0.47], "axis_of_b_in_HSE06": "-0.10 0.11 0.99"}], "agreement_between_methods": {"about": "Each is against HSE06. The overlap is 1 − Σ|s − s′|/Σ(|s| + |s′|) over all atoms, and is 1 where their spins are the same. The counts and the mean are over the shells above that have a principal value of 5 MHz or more in HSE06, and the mean is of the changes' sizes, in the principal value whose axis lies nearest to that of HSE06's largest.", "DD-PBE0": {"overlap_of_the_atoms'_spins": 0.97, "shells_with_the_same_sign_of_a": "7 of 7", "same_strongest_shell": true, "mean_change_in_the_largest_principal_value_percent": 6}, "r²SCAN": {"overlap_of_the_atoms'_spins": 0.98, "shells_with_the_same_sign_of_a": "7 of 7", "same_strongest_shell": true, "mean_change_in_the_largest_principal_value_percent": 12}, "PBEsol": {"overlap_of_the_atoms'_spins": 0.9, "shells_with_the_same_sign_of_a": "7 of 7", "same_strongest_shell": true, "mean_change_in_the_largest_principal_value_percent": 19}}, "host_crystal": {"space_group": "P6_3mc", "primitive_cell_Å": ["3.0779 0.0000 0.0000", "-1.5390 2.6655 0.0000", "0.0000 0.0000 10.0772"], "supercell_matrix": [[0, 4, 0], [2, -1, -1], [-5, -2, 0]], "nearest_image_Å": 12.3}, "run_times": ["a rough start in PBEsol or PBEsol+U, an HSE06 relaxation, and the couplings in HSE06 and then in the three other methods, and in PBEsol on a mesh, in VASP (160 atoms): 4,444 s on 16 vCPUs (AMD EPYC)."]}